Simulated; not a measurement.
{"formula": "Cs3MnI5", "space_group": "I4/mcm", "property": "lattice thermal conductivity", "of": {"temperature_K": 600}, "method": {"name": "the phonons' Boltzmann equation with three-phonon, four-phonon and isotope scattering but none by spins, and wave-like tunnelling between branches, on forces from r²SCAN+U+rVV10", "program": "The DFT code, phono3py 4.13 and FourPhonon 1.3, with our own scripts for the force constants", "known_error": "In our tests near 300 K, some in PBEsol, crystals that were too anharmonic for this method or had imaginary modes came out at 0.3 to 4 times the measured value."}, "notes": ["The crystal is taken as perfectly ordered, and any mixing of its elements on one kind of site, as in a solid solution, would usually lower the conductivity, and greatly if their masses differ widely.", "The forces are those of the ferromagnetic state that was calculated, at 0 K. Heat that the spins carry is left out, and so is their scattering of phonons. That scattering would lower the lattice's part, above all where the spins are disordered. In our test at 300 K, MnF₂, MnO and MnTe, and NiO and Fe₂O₃ with a U, came out at 0.7 to 1.4 times their measured conductivities, but Cr₂O₃ at 3.4 times.", "An element's sites are numbered in the order in which the structure lists them.", "Wavevectors q are in the reciprocal axes of the conventional cell.", "The values leave out spin–orbit coupling.", "The remaining notes are on the crystal's structure and ground state.", "In our tests on five chlorides and bromides, the gap in r²SCAN with a U was up to 1.5 eV too narrow.", "With spin–orbit coupling a gap in r²SCAN+U+rVV10 is usually too narrow, so it needn't be nearer the real one than the gap without.", "r²SCAN+U+rVV10 can choose the wrong magnetic order, or give one to a crystal that really has none."], "caution": "Some of these results are doubtful; see the notes after them.", "values": {"conductivity_W_per_m_K": null}, "structure": {"cell": {"a": 10.031, "c": 16.565}, "sites": [["Cs", "4a", 0, 0, 0.25], ["Cs", "8h", 0.1512, 0.6512, 0], ["Mn", "4b", 0, 0.5, 0.25], ["I", "4c", 0, 0, 0], ["I", "16l", 0.1524, 0.6524, 0.3478]], "relaxed_in": "r²SCAN+U+rVV10 (U = 1.7 eV on Mn)", "starting_structure": "a calculated one from the Materials Project"}, "ground_state": {"method": "r²SCAN+U+rVV10", "program": "dft", "energy_above_hull_meV_per_atom": 0, "magnetic_order": "ferromagnetic", "kind_of_order_is_decided_in_this_method": false}, "notes_on_the_results": {"notes": ["The conductivity isn't settled, since in displacements as large as thermal motion's at 600 K the cubic forces are 43.4% of the harmonic ones, and we trust force constants of the lattice at rest only up to 30%. The fitted force constants give no imaginary phonon.", "Its phonons' widths are on average 26.1% of their frequencies, counting none as over 100%, where we trust this perturbation theory only up to 8%. Without four-phonon scattering, whose calculated rates are unsure once they are so high, the mean width would be 9.8%. The solution itself came to 0.15 W/(m K), as a mean over directions. That and the figures below may be far off, and count as no values. In our tests, crystals that were too anharmonic mostly came out at 0.4 to 0.9 times their measured conductivities, but CuI at 4 times. The force constants were fitted to the forces in 66 randomly displaced supercells, with Born charges found by perturbation theory with PBEsol+U, on the crystal as relaxed in that, with a U of 3.9 eV on Mn.", "By direction, the solution came to 0.15 W/(m K) in the plane of a and b, and 0.16 along c.", "The heat capacity is 0.89 MJ/(m³ K). In displacements as large as classical thermal motion's, the cubic forces are 43% of the harmonic ones. The strongest bonds set that figure, which says little of a loosely held atom. Over all the modes, most of which carry little heat, the phonons' widths are on average 26.1% of their frequencies, and would be 9.8% without four-phonon scattering. Four-phonon collisions make 35% of the scattering of those that carry the heat.", "Half of the heat is carried by phonons below 18 cm⁻¹, and nine tenths below 58, in a spectrum that reaches 212 and whose widest gap runs from 125 to 191. Half is carried by free paths of over 2.1 nm, in modes that hold 0.95% of the heat capacity. Half is carried by phonons that are faster than 1.3 km/s, and half by those that live longer than 1.5 ps. These medians follow whichever modes still carry the heat, so more scattering can raise them.", "By frequency, in steps of 10 cm⁻¹ from zero, the shares of the heat are 25, 32, 18, 7, 4, 7 and 5%, with 4% above 70. By branch, counted from the lowest at each wavevector, the first 6 carry 21, 25, 18, 6, 2 and 2%, and the other 48 together 27%.", "These are the 8 modes with the largest shares of the heat on this mesh of 490 wavevectors, each with its number of equivalent wavevectors, its frequency, speed and lifetime, and their joint share: branch 3 at q = (1/7, 0, 0), ×4, 9 cm⁻¹, 2.0 km/s, 6.6 ps, 3.9%; branch 2 at q = (1/7, 0, 0), ×4, 7 cm⁻¹, 1.5 km/s, 10 ps, 3.5%; branch 3 at q = (1/7, 0, 1/5), ×8, 14 cm⁻¹, 2.2 km/s, 2.8 ps, 3.5%; branch 1 at q = (1/7, 0, 0), ×4, 6 cm⁻¹, 1.3 km/s, 14 ps, 3.4%; branch 2 at q = (1/7, 0, 1/5), ×8, 9 cm⁻¹, 1.4 km/s, 7.1 ps, 3.2%; branch 3 at q = (1/7, 1/7, 0), ×4, 14 cm⁻¹, 2.0 km/s, 3.8 ps, 1.9%; branch 2 at q = (0, 0, 1/5), ×2, 6 cm⁻¹, 1.5 km/s, 13 ps, 1.8%; branch 1 at q = (0, 0, 1/5), ×2, 6 cm⁻¹, 1.5 km/s, 13 ps, 1.8%. The modes nearest Γ also stand for the longer waves that the mesh misses, so their shares, and those of the lowest frequencies, depend on the mesh. The four-phonon rates are sampled at random, so the lifetime and share of a mode that is scattered mostly that way can be far off.", "It would be 39% higher without four-phonon scattering, the same with one isotope of each element, and the same by relaxation times. Tunnelling between modes gives 66% of it, or 0.10 W/(m K), which is left out of the shares of the heat above. Our own correction for the longest sound waves, which phono3py's mesh samples poorly, gives 4% of the conductivity. In grains of 100 nm, whose walls scatter every phonon, it is 0.15 W/(m K), or 100% as much. That includes 0.10 W/(m K) of tunnelling, which was calculated again with the walls' scattering added to the modes' widths. Of the heat in those grains, tunnelling aside, half is carried below 18 cm⁻¹ and nine tenths below 59, and the lowest three branches carry 63%. With tunnelling, the conductivity within such a grain is 0.15 W/(m K) along a, 0.15 along b and 0.16 along c. Tunnelling isn't calculated again for the mean values without four-phonon scattering and with one isotope of each element, but is held at 0.10 W/(m K).", "By the fitted force constants, the lowest optical mode at Γ is 21 cm⁻¹, with 64% of its kinetic energy on I (64% on I2) and 26% on Cs (26% on Cs2); and the lowest mode of the waves that double the cell, at q = (1/2, 1/2, 0), is 14 cm⁻¹, with 72% of its kinetic energy on I (55% on I2 and 17% on I1) and 21% on Cs (21% on Cs2). Under 40 cm⁻¹ the fit can be off by tens of cm⁻¹, and can hide a weak instability. A mode can be low because its atoms are heavy, so these shares needn't show which atom is held most loosely.", "At 600 K its phonons are strongly damped. Heat then also shifts their frequencies, which is left out, and can change the value by a third or more.", "A separate calculation of its harmonic spectrum, by frozen waves, found no imaginary mode at its own wavevectors.", "The remaining notes are on the crystal's structure and ground state.", "The magnetic order is undecided, since the lowest states are too close to rank with confidence. The spins lie 7.1 Å or more apart and hardly couple, so they would be paramagnetic at all but the lowest temperatures.", "The gap depends on the order: in r²SCAN+U+rVV10 and on the same k-points, another state, with opposed spins and no net moment, has a gap that is 0.14 eV wider."]}, "run_times": {"this_property": ["Drawing of randomly displaced supercells: 1 s on 4 vCPUs (AMD EPYC).", "r²SCAN+U+rVV10 single point, 70 runs (spin-polarised): from 21 s (54 atoms, 2 k-points) to 1.8 min (90 atoms, 4 k-points) on 16 vCPUs (AMD EPYC), summing to 57 min.", "PBEsol+U single point (18 atoms, 16 k-points, spin-polarised): 19 s on 4 vCPUs (AMD EPYC).", "PBEsol+U relaxation, 2 runs (18 atoms, spin-polarised): 18 s (75 k-points, 2 steps) and 22 s (16 k-points, 5 steps) on 16 vCPUs (AMD EPYC).", "PBEsol+U single point with band energies, 3 runs (18 atoms, 75 k-points, spin-polarised): from 21 s (bands at 14 k-points) to 39 s (bands at 23 k-points) on 16 vCPUs (AMD EPYC), summing to 92 s.", "PBEsol+U DFPT permittivity and Born charges with their ground state (18 atoms, 16 k-points, further k-points of its own for the field's response, spin-polarised): 1.8 min on 16 vCPUs (AMD EPYC).", "phono3py and FourPhonon, phonon Boltzmann transport with three-phonon scattering and randomly sampled four-phonon processes, after a fit of force constants to given forces (18 atoms, 490 three-phonon q-points): 6.5 min on 16 vCPUs (AMD EPYC).", "Together these used 18 vCPU-hours."]}}